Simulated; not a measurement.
{"formula": "Ba2PdRhO6", "space_group": "C2/m", "property": "band gap", "method": {"name": "HSE06, without phonons or spin–orbit coupling", "program": "dft", "known_error": "In our one test on a magnet of a 4d or 5d metal HSE06's gap was about 2 eV wider than the measured one, and in 44 magnetic insulators of 3d metals it missed by 0.7 eV on average."}, "notes": ["The least direct gap is taken within one spin.", "HSE06's band edges were sought on its k-mesh, at points where the ground state's bands lie at or near their edges, and where its own levels pointed to a narrower gap. So a place that symmetry doesn't fix is usually taken from those bands, and is only rough.", "An atomic sphere holds only a third to three quarters of a 4d or 5d ion's spin.", "Coordinates of k are in the reciprocal axes of the conventional cell.", "The remaining notes are on the crystal's structure and ground state.", "Without a U, r²SCAN can turn an insulating oxide or halide with moments into a metal.", "r²SCAN can give a metal moments that are too large, or that the real one lacks, and can choose the wrong order."], "caution": "Some of these results are doubtful; see the notes after them.", "structure": {"cell": {"a": 9.922, "b": 5.69, "c": 10.233, "beta": 106.9}, "sites": [["Ba", "4i", 0.1252, 0, 0.3888], ["Ba", "4i", 0.2951, 0, 0.86], ["Pd", "4i", 0.3971, 0, 0.2245], ["Rh", "2a", 0, 0, 0], ["Rh", "2d", 0, 0.5, 0.5], ["O", "4i", 0.1783, 0, 0.1528], ["O", "4i", 0.4039, 0, 0.6491], ["O", "8j", 0.0829, 0.2465, 0.9114], ["O", "8j", 0.1234, 0.2702, 0.6321]], "relaxed_in": "r²SCAN", "starting_structure": "a calculated one from the Alexandria database"}, "values": {"band_gap_eV": 0.74, "gap_type": "indirect", "valence_top_at": "near k = (0, 0.42, 0)", "conduction_bottom_at": "zone-boundary point k = (1, 0, −0.5)", "least_direct_gap_eV": 0.79, "least_direct_gap_at": "zone-boundary point k = (1, 0, −0.5)", "sizes_of_the_largest_moments_within_atomic_spheres_μB": {"Rh": 0.96, "O": 0.14}}, "ground_state": {"method": "r²SCAN", "program": "dft", "energy_above_hull_meV_per_atom": 51, "band_gap_eV": 0.0, "magnetic_order": "ferromagnetic"}, "notes_on_the_results": {"notes": ["Both edges belong to the minority spin.", "HSE06 can hold up moments and open a false gap in a compound of a 4d or 5d metal that is really a metal, as many ruthenates and molybdates are.", "The structure was relaxed as a metal's, since r²SCAN leaves it no gap.", "The remaining notes are on the crystal's structure and ground state.", "The crystal's relaxation began in space group R-3m with 20 atoms in the primitive cell, and didn't keep that symmetry.", "Relaxing the crystal in its magnetic order failed or led to another order, so its structure is not its own minimum.", "The ground state leaves out spin–orbit coupling, which is strong on Rh, and can change or remove the moments, and with them the order and any gap."]}, "run_times": {"this_property": ["HSE06 single point with band energies, 2 runs (20 atoms, 64 k-points, spin-polarised): 2.3 min (bands at 5 k-points) and 4.0 min (bands at 12 k-points) on 16 vCPUs (Intel Xeon).", "HSE06 single point with band energies (20 atoms, 64 k-points, bands at 12 k-points, spin-polarised): 2.3 min on 32 vCPUs (Intel Xeon).", "PBEsol+U single point, 6 runs (20 atoms, 15 k-points, spin-polarised): 13 to 43 s each on 4 vCPUs (Intel Xeon), summing to 2.5 min.", "PBEsol+U search for the lowest filling of the orbitals (20 atoms, 15 k-points, spin-polarised, light settings): 4.7 min on 4 vCPUs (Intel Xeon).", "Together these used 3.4 vCPU-hours."]}}